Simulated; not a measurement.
{"formula": "KCu3Te2", "space_group": "C2/m", "property": "point defect", "of": {"defect": "interstitial K"}, "method": {"name": "r²SCAN supercell at one k-point, searched from several starting structures in PBEsol, corrected for its size, and set against HSE06's band edges", "program": "VASP 6.6.1, with our DFT code for the band edges and the permittivity, and pydefect 0.10.1 for the correction", "known_error": "This sort of defect wasn't checked systematically, but donors' levels deeper than 0.1 eV were 0.4 eV from measured ones on average, and anion vacancies' 0.6 eV; formation energies were 0.5 eV off for Schottky and Frenkel pairs, nearly all in halides, and a like calculation of neutral oxygen vacancies was 0.8 eV off."}, "notes": ["The band edges are HSE06's, by our DFT code, 1.4 eV apart. Aligned by the mean electrostatic potential, HSE06's valence-band top lies 0.41 eV below r²SCAN's, and its conduction-band bottom 0.07 eV above r²SCAN's, whose gap is 0.88 eV with the supercell's settings. These values leave out spin–orbit coupling, which narrows the ground state's gap by 0.06 eV. Unless it is said below, a deep level stays put while those edges move, so its depth changes by that edge's shift.", "Only its likeliest places were calculated, so a lower one may have been missed. Only the nearest neighbours are listed, so longer bonds may be left out.", "The remaining notes are on the crystal's structure and ground state.", "r²SCAN puts Cu's and Ag's filled d levels too high, so such a compound's gap is typically 0.6 to 1.1 eV too narrow, and can close."], "caution": "Some of these results are doubtful; see the notes after them.", "values": {"stable_charges": null, "transition_levels": null, "formation_energy_with_fermi_level_at_valence_band_top_eV": null, "formation_energy_with_fermi_level_in_mid_gap_eV": null}, "structure": {"cell": {"a": 16.455, "b": 4.233, "c": 8.694, "beta": 111.02}, "sites": [["K", "4i", 0.1312, 0, 0.0438], ["Cu", "4i", 0.0863, 0, 0.4147], ["Cu", "4i", 0.3004, 0, 0.5227], ["Cu", "4i", 0.4173, 0, 0.4094], ["Te", "4i", 0.2034, 0, 0.6993], ["Te", "4i", 0.4782, 0, 0.7513]], "relaxed_in": "r²SCAN", "starting_structure": "a measured one from the Crystallography Open Database"}, "ground_state": {"method": "r²SCAN", "program": "our DFT code", "energy_above_hull_meV_per_atom": 20, "magnetic_order": "none"}, "notes_on_the_results": {"notes": ["Charges from +1 to −1 were calculated, in a supercell of 48 atoms whose images lie 9.8 Å apart. There, at one mean-value k-point, away from Γ, VASP relaxed six defect structures with PBEsol, and then, with r²SCAN, the best at each charge that the defect held. A relaxation stops, often at its first step in the second functional, once it is predicted to gain under 4 meV more in the first or 8 meV in the second, and that gain is counted. One that runs out of steps may have up to 50 meV left. The size correction (after Kumagai and Oba) uses a static permittivity taken as 10 to 20 by axis. In our DFT code's perturbation theory with r²SCAN a polar vibration is too near zero in frequency to fix the permittivity, and that vibration is taken as real and very soft.", "The defect's levels aren't settled, since at a charge of −1 the whole cell rearranged. Started from the same rearrangement, the perfect supercell gains nothing that matters in PBEsol, so the rearrangement is the defect's own, and reaches too far for this cell.", "The study goes on without counting those runs of the defect, so none of the numbers below is settled. That leaves no calculated state at a charge of −1, though one there may be stable. It may lie far lower, so any formation energy below may be far too high, and any charge beyond those that were calculated is a guess. As the Fermi level rises through the gap, the defect's charge goes from +1 to 0. (+1/0) is shallow: no deeper state of its electron was found, and a hydrogen-like model with a calculated band mass of 0.19 free-electron masses binds it by roughly 0.015 eV.", "At a charge of +1, it has 3 K at 3.02 to 3.25 Å, 1 Cu at 3.15 Å and 4 Te at 3.17 to 3.27 Å.", "Formation energy, not settled: 3.07 eV with the Fermi level in mid-gap (2.39 eV at the valence-band top and 3.73 eV at the conduction-band bottom), under the conditions of growth that favour the defect most, with a chemical potential, counted from the element at 0 K, of −1.83 eV for K, in equilibrium with solid KCu₂Te₂ (structure by analogy) and solid K₃Cu₄Te₄ (structure by analogy). Under the conditions that favour it least, it costs 0.24 eV more. These energies put the crystal 20 meV per atom above its competing phases of other formulas, which is within the functional's error, so it is taken as level with them, which narrows the chemical potentials' range or fixes them.", "At a charge of −1 at least one starting structure didn't settle, or rearranged the whole cell, and is left out.", "These further numbers aren't settled. A state at a charge of −1 isn't counted, since the whole cell rearranged. If it is counted, then by r²SCAN's own states, at +1 and −1, (+1/−1) lies 0.48 eV below the conduction-band bottom. In PBEsol the perfect supercell rearranges too, and falls by 0.26 eV, so a rearranged cell's energy may include a gain that isn't the defect's.", "The test by which the rearrangement is called the defect's own counts from a perfect supercell that had already rearranged with no defect. By PBEsol, that cell's atoms had moved by 0.28 Å in the root mean square, and it had fallen by 0.26 eV (5 meV per atom). So at the search's rough settings the crystal itself isn't stable, and the rearrangement may not be the defect's own."]}, "run_times": {"this_property": ["Our DFT code, r²SCAN single point (12 atoms, 36 k-points): 8 s on 4 vCPUs (Intel Xeon 6975P-C).", "Our DFT code, HSE06 single point with band energies (12 atoms, 60 k-points, bands at 3 k-points): 1.7 min on 16 vCPUs (AMD EPYC 9R45).", "Our DFT code, HSE06 single point (12 atoms, 60 k-points): 71 s on 16 vCPUs (AMD EPYC 9R45).", "Our DFT code, r²SCAN single point with band energies (12 atoms, 80 k-points, bands at 4 k-points): 5 s on 16 vCPUs (Intel Xeon).", "Our DFT code, r²SCAN DFPT Γ-point phonons, permittivity and Born charges with their ground state (12 atoms, 96 k-points, further k-points of its own for the field's response): 2.1 min on 16 vCPUs (Intel Xeon).", "pydefect, finite-size charge corrections, 7 runs: 2 to 3 s each on 4 vCPUs (AMD EPYC), summing to 19 s.", "Its runs, timed or not, include those on the perfect crystal, and any on an element, but not those behind its hull of competing phases."]}}